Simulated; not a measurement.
{"formula": "Sr2Zn2Sb3", "space_group": "C2/m", "property": "core-level binding energy in X-ray photoemission", "of": {"line": "Sb 3d5/2"}, "method": {"name": "HSE06 without the valence electrons' spin–orbit coupling, with a core electron taken out of one atom in a supercell of 42 atoms, and the valence electrons relaxed (ΔSCF)", "program": "dft", "known_error": "In our tests without moments, this calculation in HSE06 put 15 measured lines of elements past Ti too low by 0.4 to 2.8 eV, so only differences between one element's crystals should be set against measurements."}, "notes": ["The hole leaves the supercell charged. The DFT code adds 0.13 eV for its periodic images, with the electrons' permittivity of 12.9 to 16.6 that it gives in r²SCAN.", "Counted from the valence band's top, an energy tells as much of that top as of the atom's charge, and a spectrum that is counted from the Fermi level would lie higher.", "If the valence band's top is mainly of the p states of Sb, spin–orbit coupling would raise it, and the energy with it, by tenths of an eV.", "The sites of Sb are numbered as the structure lists them, and a value without a site is the mean over its atoms.", "The energies are the calculation's own, with no measured line to set their scale. In the supercell, the DFT code's search for a lower state of the electrons was off. Satellites, vibrations and surfaces are left out.", "The remaining notes are on the crystal's structure and ground state.", "The ground state's two gaps alone don't show whether spin–orbit coupling has inverted the bands."], "caution": "The crystal's structure or ground state is in some doubt; see the notes after the results.", "structure": {"cell": {"a": 17.222, "b": 4.567, "c": 12.651, "beta": 126.65}, "sites": [["Sr", "4i", 0.1003, 0, 0.4426], ["Sr", "4i", 0.2384, 0, 0.8426], ["Zn", "4i", 0.0924, 0, 0.154], ["Zn", "4i", 0.4611, 0, 0.1914], ["Sb", "4i", 0.1068, 0, 0.9535], ["Sb", "4i", 0.3453, 0, 0.6989], ["Sb", "4i", 0.4162, 0, 0.3673]], "relaxed_in": "r²SCAN+rVV10", "starting_structure": "a calculated one, made by putting other elements into a structure from the Materials Project or the Crystallography Open Database and relaxing it with the learned potential PET-OMat"}, "values": {"binding_energy_from_the_valence_band_top_eV": 524.92, "binding_energy_from_the_valence_band_top_by_site_eV": {"Sb1": 524.98, "Sb2": 524.7, "Sb3": 525.08}, "counted_from": "the valence band's top"}, "ground_state": {"method": "r²SCAN+rVV10", "program": "dft", "energy_above_hull_meV_per_atom": 0, "magnetic_order": "none"}, "notes_on_the_results": {"notes": ["The same calculation in plain r²SCAN gives a mean of 527.61 eV. Part of that difference is the core's own, and alike in all of the element's crystals.", "The energies include +0.36 eV, by which a finer search of the k-points moves their zero in the ground state's own functional.", "The remaining notes are on the crystal's structure and ground state.", "In r²SCAN+rVV10, a gap as narrow as this crystal's is often half the real one, or less."]}, "run_times": {"this_property": ["HSE06 single point (14 atoms, 20 k-points): 21 s on 16 vCPUs (AMD EPYC).", "r²SCAN DFPT permittivity and Born charges with their ground state (14 atoms, 80 k-points, 135-point k-mesh for the density and further k-points of its own for the field's response): 5.0 min on 16 vCPUs (Intel Xeon).", "pydefect, image-charge correction: 2 s on 4 vCPUs (AMD EPYC).", "HSE06 ΔSCF core-level binding energy from a ground state and a spin-polarised core-hole run, 3 runs (42 atoms, 9 k-points): 26 to 36 min each on 32 vCPUs, summing to 98 min.", "r²SCAN+rVV10 single point (14 atoms, 27 k-points): 30 s on 4 vCPUs (Intel Xeon).", "r²SCAN single point (14 atoms, 27 k-points): 22 s on 4 vCPUs (Intel Xeon).", "r²SCAN ΔSCF core-level binding energy from a ground state and a spin-polarised core-hole run, 3 runs (42 atoms, 9 k-points): 66 to 93 s each on 16 vCPUs (AMD EPYC), summing to 4.0 min.", "Together these used 55 vCPU-hours."]}}